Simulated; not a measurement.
{"material": "amorphous SiO₂/largely crystalline HfO₂ with an oxide layer of 75% V and 25% Be", "family": "dipole layers between amorphous silica and largely crystalline hafnia", "design": {"dopant": "Be", "codopant": "V", "share": 75}, "added_cations_1e14_per_cm2": {"Be": 1.81, "V": 5.44}, "method": "Learned potentials made this structure. NEP89 quenched the two films, and PET-MAD relaxed them, and then, with every mass set to 25 u, melted the middle of the stack at 5000 K, held it at 3200 K for 4.5 ps, cooled it to 1400 K in 9 ps and then to 100 K, and relaxed it. r²SCAN at 500 eV (PAW, Γ point, dipole correction) then relaxed it for up to 12 steps, towards 0.12 eV/Å. Atoms tagged 0 stayed where the potentials put them, and those tagged 2 moved as one body. The undoped stacks' and crystalline oxides' values were calculated beforehand in the DFT code, with the same PAW files. A threshold shift is the vacuum step of a blank, which is the same stack with a layer of HfO₂, less this stack's.", "check_against_measurements": "This method missed its check: for six elements, differences between mean shifts were 0.32 V off, where 0.25 was allowed and predicting no change gives 0.44. That supports a large change's direction, and not its size. The other quantities are unchecked. No measured shift was compared for Be. No measured shift was compared for V.", "limits": "There is no silicon channel, gate metal or fixed charge, and the layer was put at the interface by hand. The potentials have no explicit long-range electrostatics. PET-MAD's energies favour large dipoles more than r²SCAN's do, so it probably exaggerates differences between layers. The slab's free faces can set its gap. The melt's height is fixed by an assumed volume for each oxide, which the added thickness mostly repeats.", "note": "This is one small glass. Its step scatters from glass to glass by 0.6 to 1.2 V, depending on the layer, so only the mean of many is a prediction. A state's shares are as the DFT code divides it among the atoms, and another division would give other shares.", "zero_of_the_shifts": "The blank only adds HfO₂ to HfO₂, which should shift nothing, yet its vacuum step lies 0.26 ± 0.05 V from that of the stack with no layer, for an unknown cause. So the zero of these shifts is unsure by about that much, and those from the blank were mostly more negative than the measured ones.", "threshold_shift_of_all_cells_V": {"mean": 0.0, "standard_error": 0.072, "cells": 127, "mean_from_the_stack_with_no_layer": 0.265}, "r2SCAN": {"vacuum_step_hafnia_less_silica_eV": -1.882, "slab_gap_eV": 1.718, "highest_filled_state_shares": {"Si": 0.0, "O": 0.94, "Hf": 0.05, "Be": 0.0, "V": 0.0}, "lowest_empty_state_shares": {"Si": 0.0, "O": 0.25, "Hf": 0.03, "Be": 0.0, "V": 0.72}, "threshold_shift_V": 0.722, "largest_force_left_eV_per_angstrom": 0.113, "dopants": {"Be": {"effective_coordination_number": 2.91, "oxygen_bond_angstrom": 1.549, "share_of_its_oxygens_on_Si": 0.67, "share_of_its_oxygens_on_Hf": 0.17}, "V": {"effective_coordination_number": 4.3, "oxygen_bond_angstrom": 1.765, "share_of_its_oxygens_on_Si": 0.16, "share_of_its_oxygens_on_Hf": 0.76}}, "Si_O_Si_bridges": 43, "oxygens_on_one_Si": 10, "O_O_bonds": 0}, "structure_from_the_learned_potentials": {"cell_angstrom": [10.5, 10.5, 30.0], "elements": "Si Si O O Si O Si O Si Si O O O O O O Si O O Si O O Si O O O O O Si O O O O Si O O Si Si O O Si O Si Si O O Si Si O O O O O O Si O O O O O O O Si O O Si O Si Si O O Si O O O O O O Hf O Hf O O O Hf O O O O O O O Hf O O Hf O O O Hf O Hf Hf Hf Hf O Hf O Hf Hf O Hf O O O O O Hf O O Hf Hf O O Hf Hf O O O O O O O O O Hf Hf O O O Hf O Hf Hf Be V O O O O O V V O O O O V O V O O V O O O O Be O", "tags": "0101000011100001110111100100111111100110000111000101011000111001111011102221111221112111112212221111212212212112212121122121211112111222112111121111111111111111111111111", "positions_angstrom": [[4.026, 0.804, 6.309], [8.419, 5.732, 13.494], [7.85, 9.579, 5.463], [7.486, 7.13, 9.988], [6.425, 9.243, 6.221], [7.815, 1.216, 8.677], [9.622, 6.257, 6.138], [5.628, 2.714, 8.956], [3.689, 8.702, 10.01], [2.776, 2.326, 11.038], [1.42, 6.007, 12.14], [0.784, 2.546, 5.618], [5.471, 4.987, 5.669], [0.204, 5.222, 5.438], [9.85, 6.064, 7.757], [4.818, 7.719, 9.195], [6.934, 2.115, 9.718], [1.59, 2.359, 12.149], [6.724, 6.075, 7.73], [6.111, 6.644, 9.185], [10.115, 4.54, 9.846], [3.52, 3.654, 10.409], [9.038, 4.096, 10.976], [9.876, 7.841, 5.791], [8.093, 5.905, 5.629], [2.431, 9.62, 9.398], [2.8, 4.302, 5.557], [1.184, 4.244, 7.631], [8.765, 7.998, 10.567], [6.437, 1.136, 10.898], [1.636, 6.099, 9.371], [2.021, 1.738, 9.71], [7.828, 4.441, 14.232], [4.671, 4.021, 9.288], [5.491, 5.297, 9.879], [3.598, 0.368, 7.842], [8.024, 10.09, 8.586], [1.365, 6.885, 10.78], [9.982, 5.948, 14.036], [4.524, 2.376, 6.153], [1.084, 0.961, 5.921], [5.212, 10.276, 5.837], [9.383, 9.387, 6.033], [9.355, 9.566, 13.067], [9.619, 2.996, 11.986], [3.93, 1.429, 11.688], [1.238, 4.073, 6.019], [2.177, 0.593, 8.631], [4.113, 4.438, 7.81], [3.883, 2.886, 19.953], [6.049, 7.687, 5.822], [2.729, 7.769, 10.947], [2.629, 0.649, 5.44], [8.467, 9.474, 9.964], [7.228, 3.121, 14.928], [6.734, 9.429, 7.823], [9.28, 9.691, 7.638], [1.032, 0.646, 7.509], [7.785, 3.389, 10.234], [3.318, 4.56, 13.763], [10.332, 7.484, 10.446], [10.432, 10.447, 5.34], [4.257, 4.004, 6.252], [8.137, 9.761, 14.106], [7.601, 7.052, 13.925], [0.112, 2.007, 12.77], [10.047, 0.455, 12.55], [0.467, 5.274, 8.651], [5.204, 0.417, 11.711], [8.714, 8.449, 12.102], [2.498, 6.599, 17.14], [6.55, 6.152, 6.136], [5.332, 9.694, 23.848], [7.798, 8.274, 22.506], [2.782, 9.817, 23.962], [3.134, 3.366, 16.322], [4.117, 8.749, 17.916], [0.017, 1.143, 21.914], [7.693, 2.91, 18.524], [10.305, 9.845, 24.005], [9.634, 1.271, 23.652], [9.173, 2.808, 19.965], [0.031, 8.131, 21.915], [5.222, 4.871, 21.891], [9.4, 4.608, 23.519], [8.067, 2.926, 16.357], [0.683, 2.425, 17.5], [0.225, 7.566, 15.945], [9.0, 1.154, 18.019], [0.052, 4.681, 21.858], [2.893, 6.475, 23.889], [7.822, 4.422, 22.335], [5.088, 1.272, 19.86], [0.397, 2.934, 23.798], [8.266, 6.3, 23.98], [6.553, 9.879, 22.279], [6.381, 2.913, 20.129], [8.937, 4.611, 18.25], [5.315, 8.151, 21.78], [9.889, 1.9, 16.146], [5.361, 1.218, 22.043], [5.244, 8.142, 19.75], [4.037, 8.157, 23.4], [1.726, 2.93, 22.273], [3.649, 7.735, 15.936], [2.549, 8.184, 21.986], [1.438, 9.88, 22.355], [6.406, 10.014, 20.243], [4.088, 0.971, 23.652], [10.484, 8.282, 19.755], [1.096, 0.016, 18.044], [9.459, 7.95, 23.557], [0.206, 6.36, 23.861], [3.88, 9.816, 20.142], [2.627, 4.722, 22.045], [1.264, 4.769, 18.419], [5.614, 1.661, 24.66], [5.127, 4.602, 19.859], [9.244, 6.595, 19.749], [8.484, 2.88, 24.361], [6.763, 6.249, 22.462], [10.423, 1.161, 19.643], [7.872, 0.79, 22.931], [1.248, 2.787, 20.135], [4.156, 4.858, 23.554], [7.685, 6.239, 18.428], [3.374, 0.988, 18.382], [1.259, 10.034, 20.33], [6.869, 8.151, 18.6], [3.313, 2.935, 23.723], [1.203, 6.392, 20.209], [6.501, 6.312, 20.259], [9.178, 9.969, 19.99], [5.385, 6.687, 23.836], [2.567, 1.066, 22.131], [1.52, 6.384, 22.291], [2.5, 3.018, 18.298], [3.627, 4.749, 18.46], [5.845, 4.213, 24.34], [6.433, 1.147, 18.311], [7.752, 10.008, 18.436], [4.472, 5.804, 15.82], [10.276, 4.643, 19.77], [6.674, 2.728, 23.421], [7.046, 0.402, 13.822], [4.117, 4.258, 15.248], [0.19, 8.7, 13.592], [5.728, 0.067, 13.162], [5.477, 8.266, 15.288], [2.2, 9.168, 16.099], [5.635, 3.362, 15.148], [0.576, 9.361, 16.818], [7.193, 8.158, 15.388], [1.771, 8.231, 18.719], [6.416, 4.637, 18.253], [7.568, 1.785, 14.16], [0.095, 2.332, 14.36], [2.855, 9.778, 18.742], [9.712, 8.718, 17.892], [2.449, 6.149, 18.735], [4.695, 9.612, 10.884], [8.562, 5.38, 11.9], [0.581, 7.233, 14.38], [3.884, 6.635, 19.778], [2.367, 6.948, 14.356], [7.501, 9.477, 16.462], [7.586, 6.894, 16.473], [2.475, 5.743, 13.219], [10.258, 10.416, 15.808]]}, "structure_after_r2SCAN": {"cell_angstrom": [10.5, 10.5, 30.0], "elements": "Si Si O O Si O Si O Si Si O O O O O O Si O O Si O O Si O O O O O Si O O O O Si O O Si Si O O Si O Si Si O O Si Si O O O O O O Si O O O O O O O Si O O Si O Si Si O O Si O O O O O O Hf O Hf O O O Hf O O O O O O O Hf O O Hf O O O Hf O Hf Hf Hf Hf O Hf O Hf Hf O Hf O O O O O Hf O O Hf Hf O O Hf Hf O O O O O O O O O Hf Hf O O O Hf O Hf Hf Be V O O O O O V V O O O O V O V O O V O O O O Be O", "tags": "0101000011100001110111100100111111100110000111000101011000111001111011102221111221112111112212221111212212212112212121122121211112111222112111121111111111111111111111111", "positions_angstrom": [[4.026, 0.804, 6.309], [8.39, 5.656, 13.469], [7.85, 9.579, 5.463], [7.465, 7.122, 9.985], [6.425, 9.243, 6.221], [7.815, 1.216, 8.677], [9.622, 6.257, 6.138], [5.628, 2.714, 8.956], [3.676, 8.688, 10.004], [2.778, 2.307, 11.038], [1.369, 6.022, 12.144], [0.784, 2.546, 5.618], [5.471, 4.987, 5.669], [0.204, 5.222, 5.438], [9.85, 6.064, 7.757], [4.796, 7.702, 9.187], [6.926, 2.103, 9.71], [1.598, 2.291, 12.165], [6.724, 6.075, 7.73], [6.097, 6.634, 9.175], [10.118, 4.526, 9.841], [3.522, 3.639, 10.414], [9.042, 4.064, 10.955], [9.876, 7.841, 5.791], [8.093, 5.905, 5.629], [2.428, 9.617, 9.396], [2.8, 4.302, 5.557], [1.184, 4.244, 7.631], [8.74, 7.993, 10.551], [6.434, 1.117, 10.886], [1.624, 6.105, 9.383], [2.02, 1.734, 9.711], [7.77, 4.367, 14.185], [4.666, 4.014, 9.284], [5.488, 5.287, 9.878], [3.598, 0.368, 7.842], [8.024, 10.09, 8.586], [1.342, 6.898, 10.782], [9.947, 5.842, 14.032], [4.524, 2.376, 6.153], [1.084, 0.961, 5.921], [5.212, 10.276, 5.837], [9.383, 9.387, 6.033], [9.326, 9.519, 13.053], [9.645, 2.965, 11.956], [3.936, 1.408, 11.676], [1.238, 4.073, 6.019], [2.177, 0.593, 8.631], [4.113, 4.438, 7.81], [3.778, 2.809, 19.923], [6.049, 7.687, 5.822], [2.709, 7.774, 10.959], [2.629, 0.649, 5.44], [8.461, 9.478, 9.969], [7.164, 3.067, 14.904], [6.734, 9.429, 7.823], [9.28, 9.691, 7.638], [1.032, 0.646, 7.509], [7.78, 3.364, 10.241], [3.219, 4.494, 13.747], [10.313, 7.496, 10.448], [10.432, 10.447, 5.34], [4.257, 4.004, 6.252], [8.121, 9.699, 14.112], [7.588, 6.982, 13.916], [0.105, 1.959, 12.755], [10.023, 0.411, 12.546], [0.467, 5.274, 8.651], [5.206, 0.394, 11.691], [8.656, 8.423, 12.09], [2.397, 6.526, 17.108], [6.55, 6.152, 6.136], [5.208, 9.622, 23.813], [7.674, 8.202, 22.471], [2.658, 9.745, 23.926], [3.07, 3.275, 16.293], [4.026, 8.675, 17.895], [-0.106, 1.074, 21.881], [7.59, 2.839, 18.499], [10.181, 9.773, 23.97], [9.51, 1.198, 23.617], [9.074, 2.72, 19.923], [-0.097, 8.044, 21.877], [5.108, 4.788, 21.859], [9.277, 4.536, 23.484], [7.964, 2.911, 16.353], [0.575, 2.346, 17.46], [0.132, 7.488, 15.913], [8.896, 1.084, 17.97], [-0.07, 4.615, 21.821], [2.769, 6.403, 23.854], [7.698, 4.35, 22.3], [4.979, 1.196, 19.817], [0.273, 2.862, 23.763], [8.142, 6.228, 23.944], [6.429, 9.807, 22.244], [6.271, 2.828, 20.099], [8.837, 4.537, 18.238], [5.183, 8.086, 21.744], [9.778, 1.847, 16.099], [5.237, 1.146, 22.008], [5.149, 8.073, 19.714], [3.913, 8.085, 23.365], [1.603, 2.858, 22.238], [3.577, 7.652, 15.921], [2.426, 8.112, 21.951], [1.314, 9.808, 22.32], [6.29, 9.941, 20.201], [3.965, 0.898, 23.617], [10.376, 8.207, 19.71], [1.022, -0.059, 18.026], [9.335, 7.877, 23.522], [0.082, 6.288, 23.826], [3.763, 9.733, 20.128], [2.503, 4.65, 22.01], [1.166, 4.699, 18.364], [5.49, 1.589, 24.625], [5.016, 4.521, 19.827], [9.155, 6.525, 19.714], [8.36, 2.808, 24.326], [6.639, 6.177, 22.427], [10.322, 1.082, 19.594], [7.748, 0.718, 22.896], [1.141, 2.711, 20.095], [4.032, 4.786, 23.519], [7.591, 6.166, 18.41], [3.286, 0.906, 18.355], [1.159, 9.958, 20.3], [6.786, 8.079, 18.581], [3.189, 2.862, 23.688], [1.108, 6.305, 20.164], [6.395, 6.248, 20.235], [9.08, 9.888, 19.938], [5.261, 6.614, 23.801], [2.443, 0.994, 22.096], [1.396, 6.312, 22.256], [2.399, 2.944, 18.245], [3.518, 4.667, 18.433], [5.721, 4.141, 24.305], [6.325, 1.075, 18.268], [7.648, 9.944, 18.383], [4.39, 5.708, 15.818], [10.188, 4.556, 19.726], [6.55, 2.655, 23.386], [7.04, 0.338, 13.823], [4.04, 4.173, 15.212], [0.144, 8.63, 13.572], [5.729, 0.052, 13.146], [5.402, 8.163, 15.23], [2.11, 9.08, 16.078], [5.561, 3.288, 15.072], [0.502, 9.278, 16.779], [7.114, 8.067, 15.353], [1.684, 8.144, 18.703], [6.312, 4.572, 18.241], [7.577, 1.706, 14.206], [0.053, 2.278, 14.349], [2.745, 9.705, 18.725], [9.627, 8.639, 17.844], [2.351, 6.085, 18.705], [4.689, 9.585, 10.883], [8.545, 5.335, 11.88], [0.516, 7.156, 14.352], [3.791, 6.555, 19.734], [2.309, 6.882, 14.365], [7.397, 9.396, 16.432], [7.464, 6.81, 16.457], [2.412, 5.707, 13.209], [10.209, 10.368, 15.799]]}, "run_times": ["melt and quench of 2 cells with the learned potential PET-MAD, 64 runs (169 atoms): 3,076 to 5,686 s each on 4 vCPUs (AMD EPYC, Intel Xeon).", "r²SCAN relaxation, 127 runs (169 atoms): 107 to 1,197 s each on 16 vCPUs (AMD EPYC, Intel Xeon).", "HSE06 single point, 4 runs (169 atoms): 589 to 665 s each on 16 vCPUs (AMD EPYC)."]}